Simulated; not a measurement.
{"formula": "TiCrGeC", "space_group": "P6_3/mmc", "property": "random alloy", "of": {"alloy": "(Ti1-xCrx)2GeC", "x": 0.5}, "method": {"name": "r²SCAN on a special quasirandom cell of 64 atoms, at 0 K and without the entropy of mixing", "program": "The DFT code, and icet 4.0 for the arrangement", "known_error": "We have no test on such alloys, and in our tests on eight alloys of two metals, the mixing energy missed the measured or fitted one by 17 meV per atom on average, and by 48 in Cu–Au."}, "notes": ["In our tests on metals, r²SCAN made strong magnets' moments 14% too large on average, and gave moments to many that have no magnetic order, which can also shift a mixing energy.", "The distances are means over each shared site's 3 nearest atoms.", "r²SCAN puts the magnetic metals Cr, Fe and Co too low in energy beside many of their compounds, so one that has been made can seem unstable, most of all where that element is among its competing phases. In our tests, the formation energies of CoSb, Co₂P, Zr₂Co, HfCo₂, FeGe, FeSi and Cr₃Si lay about 0.1 to 0.2 eV per atom above measured ones, but those of Pt's alloys with Cr or Fe (CrPt₃, FePt, FePt₃ and Fe₃Pt) lay about as far below."], "structure": {"cell": {"a": 3.039, "c": 12.517}, "sites": [[{"Ti": 0.5, "Cr": 0.5}, "4f", "1/3", "2/3", 0.5879], ["Ge", "2c", "1/3", "2/3", 0.25], ["C", "2a", 0, 0, 0]], "relaxed_in": "r²SCAN", "starting_structure": "one between the relaxed Ti2GeC and Cr2GeC, both begun in the structure of Ti2GeC, which is a calculated one from the Materials Project"}, "values": {"mixing_energy_meV_per_atom": 15.5, "interaction_parameter_eV_per_shared_site": 0.124, "formation_energy_eV_per_atom": -0.45, "net_spin_moment_μB_per_atom": null, "mean_sizes_of_spin_moments_in_atomic_spheres_μB": {"Ti": 0.07, "Cr": 1.82}, "density_g_per_cm3": 6.12, "volume_Å3_per_atom": 12.51, "volume_above_vegards_law_percent": -0.7, "mean_nearest_neighbour_distances_Å": {"Ti–C": 2.11, "Cr–C": 2.04}}, "ground_state": {"method": "r²SCAN", "program": "dft", "energy_above_hull_meV_per_atom": 44}, "notes_on_the_results": {"notes": ["Among measured and predicted phases the hull is of TiC (Fm-3m), Cr5Ge3 (I4/mcm) and Ge, and lies 29 meV per atom below the end members in this structure, from which the mixing energy is taken.", "The mixing energy takes the end members on their usual meshes, and would be 15.7 meV per atom with them on the cell's own k-points. In our tests on small cells of metals, the k-points left errors of up to 4 meV per atom in the mixing energy.", "The cell's spins were started in the antiferromagnetic order that was found for Cr2GeC. No other start was tried, so a lower state may exist, and a real alloy's spins may be disordered. The mixing energy is taken from each end member's own lowest state, which for Ti2GeC has no moments.", "The cell's net moment of 0.08 μB per atom doesn't count as a value, since it depends on how this one arrangement shares the atoms between the two directions of spin.", "The structure is the supercell's average, in Ti2GeC's symmetry, and the atoms lie up to 0.15 Å from its sites. A learned potential took the relaxation's first steps, and DFT finished it.", "The formation energy is relative to ω-Ti (lower in r²SCAN than its usual form), antiferromagnetic bcc Cr, diamond Ge and graphite."]}, "run_times": {"this_property": ["r²SCAN single point, 5 runs (8 atoms): from 4 s (128 k-points, spin-polarised) to 8 s (432 k-points, spin-polarised, light settings) on 4 vCPUs, summing to 32 s.", "r²SCAN relaxation, 2 runs (8 atoms): 7 s (432 k-points, 5 steps) and 10 s (1,024 k-points, 4 steps) on 4 vCPUs.", "r²SCAN single point with band energies (8 atoms, 507 k-points, bands at 164 k-points): 9 s on 4 vCPUs (AMD EPYC).", "The learned potential PET-OMat, first guess at the structure, which DFT may not use (8 atoms): 7 s on 4 vCPUs (Intel Xeon).", "r²SCAN single point, 19 runs (8 atoms): from 7 s (432 k-points, light settings) to 24 s (1,024 k-points, spin-polarised) on 4 vCPUs (AMD EPYC), summing to 3.8 min.", "r²SCAN single point, 11 runs: from 7 s (16 atoms, 216 k-points, spin-polarised, light settings) to 6.3 min (64 atoms, 120 k-points, spin-polarised) on 16 vCPUs (AMD EPYC), summing to 8.8 min.", "r²SCAN relaxation, 13 runs (spin-polarised): from 11 s (8 atoms, 676 k-points, 6 steps) to 6.7 min (64 atoms, 60 k-points, 5 steps) on 16 vCPUs (AMD EPYC), summing to 11 min.", "r²SCAN single point with band energies (8 atoms, 1,024 k-points, bands at 216 k-points, spin-polarised): 22 s on 16 vCPUs (AMD EPYC).", "The learned potential PET-OMat, relaxations of the shaken end members, with the choice of their supercell (64 atoms): 28 s on 4 vCPUs (AMD EPYC).", "icet and the learned potential PET-OMat, search for a special quasirandom structure, and its relaxation to start DFT from (64 atoms): 35 s on 4 vCPUs (AMD EPYC).", "Together these used 5.7 vCPU-hours.", "Its runs, timed or not, include those on its pure end members."]}}